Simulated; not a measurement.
{"formula": "Mg5Te4Se", "space_group": "P3m1", "property": "piezoelectric response", "method": {"name": "r²SCAN+rVV10, from the Berry phases and stresses of strained cells, the Born charges and the vibrations at Γ, at 0 K, with the response to a field in r²SCAN", "program": "dft", "known_error": "In our tests of r²SCAN on three crystals like wurtzite, d₃₃ was 2 to 20% from the measured one, and a soft crystal's coefficients, or those whose electrons' and atoms' parts largely cancel, can be much further off."}, "notes": ["The coefficients are the independent ones of one domain, in Voigt's notation, with x along a and y in the plane of a and b. e is for a held strain, and d for a free crystal. Both change sign in the inverted crystal.", "The values leave out spin–orbit coupling.", "The remaining notes are on the crystal's structure and ground state.", "The gap in r²SCAN+rVV10 is typically 20 to 30% too narrow, by our tests.", "With spin–orbit coupling a gap in r²SCAN+rVV10 is usually too narrow, so it needn't be nearer the real one than the gap without."], "caution": "Some of these results are doubtful; see the notes after them.", "structure": {"cell": {"a": 4.49, "c": 36.491}, "sites": [["Mg", "1a", 0, 0, 0], ["Mg", "1a", 0, 0, 0.1911], ["Mg", "1a", 0, 0, 0.3821], ["Mg", "1a", 0, 0, 0.5881], ["Mg", "1a", 0, 0, 0.794], ["Mg", "1b", "1/3", "2/3", 0.0878], ["Mg", "1b", "1/3", "2/3", 0.2788], ["Mg", "1b", "1/3", "2/3", 0.4851], ["Mg", "1b", "1/3", "2/3", 0.691], ["Mg", "1b", "1/3", "2/3", 0.897], ["Te", "1a", 0, 0, 0.1145], ["Te", "1a", 0, 0, 0.3056], ["Te", "1a", 0, 0, 0.5115], ["Te", "1a", 0, 0, 0.7175], ["Te", "1a", 0, 0, 0.9234], ["Te", "1b", "1/3", "2/3", 0.4085], ["Te", "1b", "1/3", "2/3", 0.6145], ["Te", "1b", "1/3", "2/3", 0.8205], ["Se", "1b", "1/3", "2/3", 0.0175], ["Se", "1b", "1/3", "2/3", 0.2086]], "relaxed_in": "r²SCAN+rVV10", "starting_structure": "a calculated one from the Alexandria database"}, "values": {"largest_longitudinal_e_C_per_m2": 0.34, "largest_longitudinal_d_pC_per_N": 8.9, "largest_shear_d_pC_per_N": 13.0, "size_of_hydrostatic_d_pC_per_N": 0.6, "largest_longitudinal_g_mV_m_per_N": 125, "largest_thickness_coupling_k2_percent": 2.6, "largest_shear_thickness_coupling_k2_percent": 4.0, "largest_clamped_film_e31f_C_per_m2": 0.28, "largest_harvesting_figure_GPa": 1.2, "e_C_per_m2": {"e15": 0.11, "e22": -0.04, "e31": 0.13, "e33": -0.34}, "d_pC_per_N": {"d15": 10.1, "d22": -1.5, "d31": 4.2, "d33": -8.9}, "elastic_constants_GPa": {"C11": 59.2, "C12": 33.1, "C13": 28.1, "C33": 64.5, "C44": 11.5, "C14": -0.3}}, "ground_state": {"method": "r²SCAN+rVV10", "program": "dft", "energy_above_hull_meV_per_atom": 19, "magnetic_order": "none"}, "notes_on_the_results": {"notes": ["The longitudinal e is largest in size along c, at −0.34 C/m². Of that, +0.43 comes from the electrons with the atoms held, and −0.77 from the atoms' shifts, to which the vibration at 238 cm⁻¹ (85% Mg and 13% Te, by kinetic energy) gives −0.68.", "A plate's most nearly longitudinal thickness vibration has a coupling k² of up to 2.6%, with the plate's normal along c. Along it, the static permittivity with the cell held is 7.6, and the stiffness against stretching is 65 GPa. A shear thickness vibration's k² is up to 4.0%, with the normal along (x, y, z) = (0.00, −0.55, 0.84). Its motion is along (x, y, z) = (0.00, 0.88, 0.47), with an e of 0.21 C/m² in size and a stiffness at zero field of 15.6 GPa. The static permittivity along that normal is 7.4.", "In a film that its substrate holds in the plane, the transverse coefficient e₃₁,f, which is the charge on its faces for a stretch in the plane, is up to 0.28 C/m² in size, with the film's normal along any direction 2° from c. With that normal, e₃₁,f is +0.28 C/m² for any stretch in the plane. Of the +0.28, −0.41 comes from the electrons with the atoms held, and +0.69 from the atoms' shifts, to which the vibration at 238 cm⁻¹ (85% Mg and 13% Te, by kinetic energy) gives +0.61. The harvesting figure e₃₁,f²/ε is up to 1.2 GPa, with the normal along (x, y, z) = (0.02, 0.00, 1.00), where the film's relative permittivity is 7.8.", "In size, the largest longitudinal d is 8.9 pC/N, along c. The largest voltage coefficient g of a plate with electrodes on its faces, which is d over the free crystal's permittivity, both along its normal, is 125 mV m/N, along c. The largest shear coefficient of any cut is 13.0 pC/N in size, with the field along (x, y, z) = (0.00, −0.53, 0.85), and the shear in a plane that contains the field. The hydrostatic coefficient, which is the polarisation that an equal pressure on all sides gives, is 0.6 pC/N in size. For a field along the polar axis, in whichever sense gives the larger result, the least of the three principal strain coefficients is −4.2 pC/N.", "The lowest vibration at Γ, at 15 cm⁻¹, is too near zero to tell whether the crystal would distort."]}, "run_times": {"this_property": ["r²SCAN+rVV10 finite-difference Γ-point phonons with their ground state (20 atoms, 36 k-points): 5.7 min on 16 vCPUs (AMD EPYC).", "r²SCAN DFPT permittivity and Born charges with their ground state (20 atoms, 36 k-points, further k-points of its own for the field's response): 88 s on 16 vCPUs (AMD EPYC).", "r²SCAN+rVV10 single point with Berry-phase polarisation, 3 runs (20 atoms, 36 k-points): 2.2 to 3.5 min each on 4 vCPUs (AMD EPYC), summing to 9.0 min.", "r²SCAN+rVV10 single point with Berry-phase polarisation, 2 runs (20 atoms, 36 k-points): 75 s each on 16 vCPUs (AMD EPYC).", "Together these used 3.2 vCPU-hours."]}}